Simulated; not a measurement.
{"material": "Pm-3m Ni₃Si(100) on Pm-3m Cu₃Au(100)", "family": "joints between two conductors", "design": {"substrate": "Cu3Au", "film": "Ni3Si", "fit": 1}, "method": "One abrupt interface between two stoichiometric slabs in vacuum, at 0 K, with the film strained to the substrate. Indices are on the axes of each space group's standard setting. Each crystal was relaxed beforehand in r²SCAN+rVV10 in VASP. The learned potential PET-MAD ranked its faces and endings, and with D3 chose the arrangement, and but for magnetic metals and some other magnets set the film's thinning and inner displacements and each slab's far face, which DFT holds as they are. r²SCAN+rVV10 in our DFT code (PAW, 480 eV, dipole correction) relaxed up to 6 Å on each side of the interface, and the same atoms of each slab alone, for up to three pairs of endings. The values are those of the pair with the highest work of separation less the cost of its two cuts, which is the potential's less what the bare slabs gain in DFT.", "check_against_measurements": {"summary": "The works were compared with published values for 30 pairs. The 6 pairs of solid elements, whose values rest on estimated surface energies, were 0.27 J/m² off (root mean square), but the 24 of a metal on a carbide, nitride or boride, mostly measured as liquid drops and then raised by 28% (the median by which the solid metals' calculated surface energies exceed their liquids' measured surface tensions), were 1.3 J/m² too high on average, and their differences hardly beat predicting none (1.15 against 1.26 J/m²). The work functions of 41 faces, nearly all of elements, were 0.31 eV off, and 0.11 eV too low on average. Works between other compounds, and the distance, are unchecked. About a fifth of the library was added after this comparison: most of its magnets, ordered alloys and semimetals, every crystal of over 24 atoms, and those with Pr, Nd or a noble gas.", "properties": {"work of separation": {"bar": "missed, with an error in a change of 1.18 J/m², against a bar of 0.45 and 1.44 for predicting no change", "least_change_taken_as_resolved": "1.45 J/m²"}, "contact potential": {"bar": "missed, with an error in a change of 0.41 eV, against a bar of 0.30 and 0.82 for predicting no change", "least_change_taken_as_resolved": "0.45 eV"}}}, "warnings": ["Nothing tests how far the two crystals would react in time, or whether this interface could be grown. Other faces, endings or oxygen contents can give very different values."], "substrate": {"formula": "Cu3Au", "space_group": "Pm-3m", "lattice_lengths_A": [3.726, 3.726, 3.726], "face": "(100)", "cells_in_the_ending": 1, "outer_planes_before_relaxing": "Cu₂, CuAu at 1.9 Å", "on_the_relaxed_bare_face": "each element's outermost atom lies at a depth of 0.0 Å for Cu and 1.8 Å for Au", "bare_work_function_eV": 4.59}, "film": {"formula": "Ni3Si", "space_group": "Pm-3m", "lattice_lengths_A": [3.458, 3.458, 3.458], "face": "(100)", "cells_in_the_ending": 1, "outer_planes_before_relaxing": "Ni₂, NiSi at 1.7 Å", "on_the_relaxed_bare_face": "each element's outermost atom lies at a depth of 0.0 Å for Ni and 1.7 Å for Si", "note": "The lattice lengths are the unstrained crystal's, and the bare levels the strained film's.", "bare_work_function_eV": 5.2}, "fit": "5 cells of Ni₃Si(100) on 4 of Cu₃Au(100), with [02-1] along [010], in 55.5 Å² and 144 atoms; the film is strained by −3.6% and −3.6% in the plane and +3.4% along its normal", "values": {"work_of_separation_J_per_m2": 4.4, "shortest_distance_across_A": 2.38, "contact_potential_eV": 0.61}, "standard_errors": {}, "definitions": {"work_of_separation_J_per_m2": "The energy to part the interface into two relaxed slabs, with the film still strained.", "shortest_distance_across_A": "The shortest distance between an atom of the substrate and one of the film.", "contact_potential_eV": "The film's work function less the substrate's, on the bare faces that join."}, "search": ["the learned potential PET-MAD, with D3's dispersion, relaxed 32 placings of 4 pairs of endings, and has a work of separation of 4.66 J/m² for this one", "Cu₃Au ends, before relaxing and in one cell of its face, in Cu₂, CuAu at 1.9 Å", "Ni₃Si ends, before relaxing and in one cell of its face, in Ni₂, NiSi at 1.7 Å"], "other_endings": ["in the same DFT with Ni₃Si ending in NiSi, Ni₂ at 1.7 Å, which ranks 0.66 J/m² behind: contact potential +0.08 eV and work of separation 3.74 J/m², with a bare work function of 4.67 eV for Ni₃Si and Si–Cu nearest across (its joined cell's furthest atom, of Cu, moved 0.72 Å)", "in the same DFT with Cu₃Au ending in CuAu, Cu₂ at 1.9 Å, which ranks 0.72 J/m² behind: contact potential +0.27 eV and work of separation 3.68 J/m², with a bare work function of 4.92 eV for Cu₃Au and Ni–Cu nearest across (its joined cell's furthest atom, of Cu, moved 0.52 Å)"], "bonding": "shortest distance across 2.38 Å (Ni–Cu, the film's atom first); contacts within 1.17 times their covalent radii and 0.7 Å of both atoms' shortest: Ni–Cu 57.6 per nm² at 2.38–2.72 Å", "structure": {"cell_A": [[7.452, 0.0, 0.0], [0.0, 7.452, 0.0], [0.0, 0.0, 40.96]], "symbols": "Cu Au Cu Cu Cu Au Cu Cu Cu Au Cu Cu Cu Au Cu Cu Cu Au Cu Cu Cu Au Cu Cu Cu Au Cu Cu Cu Au Cu Cu Cu Au Cu Cu Cu Au Cu Cu Cu Au Cu Cu Cu Au Cu Cu Cu Au Cu Cu Cu Au Cu Cu Cu Au Cu Cu Cu Au Cu Cu Ni Si Ni Ni Ni Si Ni Ni Ni Si Ni Ni Ni Si Ni Ni Ni Si Ni Ni Ni Si Ni Ni Ni Si Ni Ni Ni Si Ni Ni Ni Si Ni Ni Ni Si Ni Ni Ni Si Ni Ni Ni Si Ni Ni Ni Si Ni Ni Ni Si Ni Ni Ni Si Ni Ni Ni Si Ni Ni Ni Si Ni Ni Ni Si Ni Ni Ni Si Ni Ni Ni Si Ni Ni", "substrate_atoms": 64, "positions_from_the_learned_potential_A": [[1.86, 1.86, 6.93], [7.45, 7.45, 6.79], [0.0, 1.86, 8.65], [1.86, 7.45, 8.65], [1.86, 1.86, 10.5], [7.45, 7.45, 10.51], [0.0, 1.86, 12.35], [1.86, 0.0, 12.35], [1.86, 1.86, 14.22], [0.0, 0.0, 14.22], [7.45, 1.84, 16.06], [1.84, 0.0, 16.06], [1.86, 1.86, 17.72], [7.45, 7.45, 18.09], [0.6, 1.99, 19.82], [1.99, 6.86, 19.82], [1.86, 5.59, 6.93], [7.45, 3.72, 6.79], [0.0, 5.59, 8.65], [1.86, 3.72, 8.65], [1.86, 5.59, 10.5], [7.45, 3.73, 10.51], [0.0, 5.59, 12.35], [1.86, 3.73, 12.35], [1.86, 5.59, 14.22], [0.0, 3.73, 14.22], [7.45, 5.61, 16.06], [1.88, 3.73, 16.06], [1.86, 5.59, 17.72], [7.45, 3.73, 17.92], [6.84, 5.46, 19.82], [1.75, 4.32, 19.8], [5.59, 1.86, 6.93], [3.72, 7.45, 6.79], [3.73, 1.86, 8.65], [5.59, 7.45, 8.65], [5.59, 1.86, 10.5], [3.72, 7.45, 10.51], [3.73, 1.86, 12.35], [5.59, 0.0, 12.35], [5.59, 1.86, 14.22], [3.73, 0.0, 14.22], [3.73, 1.88, 16.06], [5.61, 7.45, 16.06], [5.59, 1.86, 17.72], [3.73, 0.0, 17.92], [3.13, 1.75, 19.8], [5.46, 0.59, 19.82], [5.59, 5.59, 6.93], [3.72, 3.72, 6.79], [3.73, 5.59, 8.65], [5.59, 3.72, 8.65], [5.59, 5.59, 10.5], [3.72, 3.73, 10.51], [3.73, 5.59, 12.35], [5.59, 3.73, 12.35], [5.59, 5.59, 14.22], [3.73, 3.73, 14.22], [3.73, 5.57, 16.06], [5.57, 3.73, 16.06], [5.59, 5.59, 17.73], [3.72, 3.72, 18.05], [4.3, 5.69, 19.79], [5.7, 3.13, 19.8], [3.72, 3.72, 34.17], [4.47, 5.96, 34.02], [5.21, 4.47, 32.34], [2.98, 5.21, 32.34], [3.72, 3.72, 30.55], [4.47, 5.96, 30.54], [5.21, 4.47, 28.77], [2.97, 5.21, 28.77], [3.72, 3.72, 26.98], [4.47, 5.96, 26.98], [5.21, 4.47, 25.21], [2.98, 5.21, 25.21], [3.72, 3.72, 23.44], [4.47, 5.96, 23.41], [5.2, 4.48, 21.7], [2.96, 5.21, 21.71], [5.21, 0.74, 34.17], [5.96, 2.98, 34.02], [6.7, 1.49, 32.34], [4.47, 2.23, 32.34], [5.21, 0.74, 30.55], [5.96, 2.98, 30.54], [6.7, 1.49, 28.77], [4.47, 2.23, 28.77], [5.21, 0.74, 26.98], [5.96, 2.98, 26.98], [6.7, 1.49, 25.2], [4.46, 2.23, 25.21], [5.18, 0.72, 23.45], [5.96, 2.98, 23.4], [6.68, 1.48, 21.71], [4.48, 2.24, 21.7], [0.74, 2.23, 34.17], [1.49, 4.47, 34.02], [2.23, 2.98, 32.34], [7.45, 3.72, 32.34], [0.74, 2.23, 30.55], [1.49, 4.47, 30.54], [2.23, 2.98, 28.77], [7.45, 3.72, 28.77], [0.74, 2.23, 26.98], [1.48, 4.47, 26.98], [2.23, 2.98, 25.21], [7.45, 3.72, 25.22], [0.72, 2.26, 23.45], [1.48, 4.47, 23.41], [2.24, 2.97, 21.7], [7.45, 3.73, 21.57], [2.23, 6.7, 34.17], [2.98, 1.49, 34.02], [3.72, 7.45, 32.34], [1.49, 0.74, 32.34], [2.23, 6.7, 30.55], [2.98, 1.49, 30.54], [3.72, 7.45, 28.77], [1.48, 0.74, 28.77], [2.23, 6.7, 26.98], [2.97, 1.49, 26.98], [3.72, 7.45, 25.22], [1.48, 0.75, 25.2], [2.26, 6.72, 23.45], [2.98, 1.48, 23.41], [3.72, 7.45, 21.57], [1.48, 0.76, 21.71], [6.7, 5.21, 34.17], [7.45, 7.45, 34.02], [0.74, 5.96, 32.34], [5.96, 6.7, 32.34], [6.7, 5.21, 30.55], [7.45, 7.45, 30.54], [0.74, 5.96, 28.77], [5.96, 6.7, 28.77], [6.7, 5.21, 26.98], [7.45, 7.45, 26.98], [0.74, 5.96, 25.2], [5.96, 6.7, 25.2], [6.72, 5.19, 23.45], [7.45, 7.45, 23.4], [0.76, 5.97, 21.71], [5.96, 6.69, 21.71]], "relaxed_positions_A": [[1.86, 1.86, 6.93], [7.45, 7.45, 6.79], [0.0, 1.86, 8.65], [1.86, 7.45, 8.65], [1.86, 1.86, 10.5], [7.45, 7.45, 10.51], [0.0, 1.86, 12.35], [1.86, 0.0, 12.35], [1.86, 1.86, 14.22], [0.0, 0.0, 14.22], [7.45, 1.84, 16.06], [1.84, 0.0, 16.06], [1.86, 1.86, 17.73], [7.45, 7.45, 18.11], [0.61, 2.0, 19.84], [2.0, 6.84, 19.84], [1.86, 5.59, 6.93], [7.45, 3.72, 6.79], [0.0, 5.59, 8.65], [1.86, 3.72, 8.65], [1.86, 5.59, 10.5], [7.45, 3.73, 10.51], [0.0, 5.59, 12.35], [1.86, 3.73, 12.35], [1.86, 5.59, 14.22], [0.0, 3.73, 14.22], [7.45, 5.61, 16.06], [1.88, 3.72, 16.06], [1.86, 5.59, 17.73], [7.45, 3.73, 17.93], [6.84, 5.45, 19.84], [1.75, 4.32, 19.82], [5.59, 1.86, 6.93], [3.72, 7.45, 6.79], [3.73, 1.86, 8.65], [5.59, 7.45, 8.65], [5.59, 1.86, 10.5], [3.72, 7.45, 10.51], [3.73, 1.86, 12.35], [5.59, 0.0, 12.35], [5.59, 1.86, 14.22], [3.73, 0.0, 14.22], [3.73, 1.88, 16.06], [5.61, 7.45, 16.06], [5.59, 1.86, 17.73], [3.72, 0.0, 17.93], [3.13, 1.75, 19.82], [5.45, 0.6, 19.84], [5.59, 5.59, 6.93], [3.72, 3.72, 6.79], [3.73, 5.59, 8.65], [5.59, 3.72, 8.65], [5.59, 5.59, 10.5], [3.72, 3.73, 10.51], [3.73, 5.59, 12.35], [5.59, 3.73, 12.35], [5.59, 5.59, 14.22], [3.73, 3.73, 14.22], [3.72, 5.57, 16.06], [5.57, 3.73, 16.06], [5.59, 5.59, 17.73], [3.72, 3.72, 18.09], [4.31, 5.69, 19.81], [5.7, 3.13, 19.82], [3.72, 3.73, 34.23], [4.47, 5.96, 34.08], [5.21, 4.47, 32.4], [2.98, 5.22, 32.4], [3.72, 3.72, 30.61], [4.47, 5.96, 30.6], [5.21, 4.47, 28.83], [2.98, 5.22, 28.83], [3.72, 3.72, 27.04], [4.47, 5.96, 27.04], [5.21, 4.47, 25.25], [2.97, 5.21, 25.25], [3.72, 3.72, 23.48], [4.47, 5.96, 23.44], [5.21, 4.48, 21.72], [2.97, 5.21, 21.72], [5.21, 0.75, 34.23], [5.96, 2.98, 34.08], [6.7, 1.49, 32.4], [4.47, 2.24, 32.4], [5.21, 0.74, 30.61], [5.96, 2.98, 30.6], [6.7, 1.49, 28.83], [4.47, 2.23, 28.83], [5.21, 0.74, 27.04], [5.96, 2.98, 27.04], [6.7, 1.49, 25.24], [4.47, 2.24, 25.25], [5.18, 0.73, 23.48], [5.96, 2.97, 23.44], [6.69, 1.49, 21.73], [4.48, 2.24, 21.72], [0.74, 2.24, 34.23], [1.49, 4.47, 34.08], [2.23, 2.98, 32.4], [7.45, 3.73, 32.4], [0.74, 2.23, 30.61], [1.49, 4.47, 30.6], [2.23, 2.98, 28.83], [7.45, 3.72, 28.83], [0.74, 2.23, 27.04], [1.49, 4.47, 27.04], [2.23, 2.98, 25.25], [7.45, 3.72, 25.27], [0.73, 2.27, 23.48], [1.48, 4.48, 23.44], [2.24, 2.97, 21.72], [7.45, 3.73, 21.59], [2.23, 6.71, 34.23], [2.98, 1.49, 34.08], [3.72, 7.45, 32.4], [1.49, 0.75, 32.4], [2.23, 6.71, 30.61], [2.98, 1.49, 30.6], [3.72, 7.45, 28.83], [1.49, 0.74, 28.83], [2.23, 6.71, 27.04], [2.98, 1.49, 27.04], [3.72, 7.45, 25.27], [1.48, 0.75, 25.24], [2.27, 6.72, 23.48], [2.97, 1.48, 23.44], [3.72, 7.45, 21.59], [1.48, 0.76, 21.73], [6.7, 5.22, 34.23], [7.45, 7.45, 34.08], [0.74, 5.96, 32.4], [5.96, 6.71, 32.4], [6.7, 5.22, 30.61], [7.45, 7.45, 30.6], [0.74, 5.96, 28.83], [5.96, 6.71, 28.83], [6.7, 5.22, 27.04], [7.45, 7.45, 27.04], [0.74, 5.96, 25.24], [5.96, 6.7, 25.24], [6.72, 5.18, 23.48], [7.45, 7.45, 23.44], [0.75, 5.96, 21.73], [5.96, 6.69, 21.73]], "largest_force_eV_per_A": 0.015}, "run_times": ["structure search with the learned potential PET-MAD and D3 (144 atoms): 161 s on 16 vCPUs (Intel Xeon).", "r²SCAN+rVV10 relaxation of a slab in our DFT code, 7 runs (64 to 144 atoms): 38 to 696 s each on 16 vCPUs (AMD EPYC, Intel Xeon).", "r²SCAN+rVV10 single point of a slab in our DFT code, 7 runs (64 to 144 atoms): 37 to 1,480 s each on 16 vCPUs (AMD EPYC, Intel Xeon)."]}